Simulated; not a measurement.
{"formula": "FeV(PO4)2F2", "space_group": "P-1", "property": "phonon spectrum", "method": {"name": "harmonic phonons by finite displacements in r²SCAN+U", "program": "The DFT code for the forces and phonopy 4.13 for the interpolation, with our own scripts for the force constants and sums", "known_error": "In our tests of r²SCAN on magnetic insulators, mostly with a U, the highest optical frequency at Γ, without any longitudinal shift, was typically 1% from the measured one and at worst 35% (17 crystals), and the entropy, which lacks the spins' part, up to 22% too low (4)."}, "notes": ["The force constants are from frozen waves at 8 distinct wavevectors, on a superlattice that is at least 9 Å across.", "The LO–TO splitting is from Born charges and ε∞ found by perturbation theory with PBEsol+U, on the crystal as relaxed in PBEsol+U, with a U of 3.5 eV on Fe and 2.4 eV on V, so the longitudinal modes and the highest frequency are less sure than the rest.", "The optical frequencies at Γ are without the shift of the longitudinal modes.", "The sums over the modes are given whether or not the crystal survives to each temperature, and leave out anharmonicity, thermal expansion and the spins' part.", "An instability between the calculated wavevectors could be missed, as could a weak one to a uniform strain.", "The Debye temperature is that of a Debye spectrum with the same mean frequency, and can lie far from the usual one, which rests on the sound waves.", "The dispersion's lines are in the reciprocal axes of the conventional cell, and run from Γ up to the wave that doubles the primitive cell. A point with * is interpolated, which is least sure for the lowest branches, and can make a real mode imaginary. At ζ = 0 the longitudinal modes have their shift for that direction. On a superlattice under 10 Å across, a low mode with * can be off by half or more, as one was in our test of HfVGe. Here the interpolation may well make the lowest modes too soft.", "Wavevectors q are in the reciprocal axes of the conventional cell.", "The remaining notes are on the crystal's structure and ground state.", "In our tests on oxides, the gap in r²SCAN with a U missed measured ones by 0.5 eV on average, and was about as often too wide as too narrow.", "r²SCAN+U can choose the wrong magnetic order, or give one to a crystal that really has none."], "caution": "Some of these results are doubtful; see the notes after them.", "structure": {"cell": {"a": 4.977, "b": 5.143, "c": 7.241, "alpha": 69.37, "beta": 70.36, "gamma": 87.84}, "sites": [["Fe", "1a", 0, 0, 0], ["V", "1h", 0.5, 0.5, 0.5], ["P", "2i", 0.1336, 0.3692, 0.2484], ["O", "2i", 0.1387, 0.1248, 0.1794], ["O", "2i", 0.1633, 0.6486, 0.5766], ["O", "2i", 0.1843, 0.6525, 0.0759], ["O", "2i", 0.3612, 0.3373, 0.3566], ["F", "2i", 0.3587, 0.1873, 0.7445]], "relaxed_in": "r²SCAN+U (U = 2.5 eV on Fe and 1 eV on V)", "starting_structure": "a calculated one from the Alexandria database"}, "values": {"has_imaginary_modes": false, "highest_frequency_cm-1": 1248, "optical_frequencies_at_gamma_cm-1": [109, 119, 136, 163, 174, 191, 197, 203, 232, 260, 266, 269, 283, 298, 307, 335, 347, 379, 388, 413, 437, 438, 447, 497, 510, 528, 539, 587, 604, 608, 650, 818, 863, 950, 1038, 1071, 1110, 1123, 1131], "highest_longitudinal_frequency_at_gamma_cm-1": 1232, "frequencies_at_zone_boundary_cm-1": {"q = (0, 1/2, 1/2)": [56, 83, 102, 113, 132, 152, 178, 179, 189, 200, 223, 245, 248, 255, 269, 278, 293, 294, 329, 354, 382, 402, 418, 431, 465, 491, 494, 505, 524, 539, 576, 597, 636, 653, 820, 863, 972, 1037, 1069, 1092, 1131, 1247], "q = (1/2, 0, 1/2)": [61, 96, 110, 111, 131, 156, 162, 188, 189, 204, 216, 233, 237, 280, 281, 287, 308, 326, 347, 360, 380, 396, 411, 411, 460, 462, 506, 508, 509, 558, 567, 608, 630, 672, 846, 952, 978, 1065, 1077, 1114, 1122, 1134], "q = (1/2, 1/2, 0)": [72, 88, 124, 125, 148, 157, 185, 186, 191, 211, 237, 238, 252, 269, 276, 285, 303, 337, 348, 361, 377, 380, 405, 419, 453, 476, 494, 507, 516, 556, 592, 612, 613, 665, 842, 943, 957, 1053, 1064, 1066, 1136, 1216], "q = (0, 1/2, 0)": [75, 98, 116, 128, 133, 160, 174, 196, 198, 212, 232, 238, 248, 255, 271, 291, 303, 311, 320, 340, 383, 396, 424, 424, 447, 451, 503, 517, 531, 538, 597, 618, 631, 641, 818, 863, 946, 1040, 1069, 1088, 1142, 1234], "q = (0, 0, 1/2)": [81, 86, 111, 130, 133, 137, 157, 169, 180, 185, 207, 236, 248, 256, 287, 293, 314, 318, 331, 349, 402, 406, 424, 435, 445, 447, 511, 511, 531, 555, 593, 602, 609, 658, 824, 863, 1014, 1038, 1109, 1123, 1127, 1134], "q = (1/2, 0, 0)": [83, 109, 131, 132, 154, 166, 166, 172, 187, 211, 212, 221, 246, 257, 308, 314, 318, 337, 344, 351, 370, 388, 402, 418, 429, 456, 500, 519, 524, 537, 583, 630, 633, 666, 845, 967, 987, 1058, 1079, 1107, 1121, 1127], "q = (1/2, 1/2, 1/2)": [85, 98, 135, 143, 158, 178, 191, 199, 208, 215, 220, 238, 239, 254, 300, 303, 311, 318, 341, 359, 370, 387, 396, 411, 450, 452, 502, 517, 528, 550, 593, 606, 608, 673, 845, 934, 960, 1055, 1065, 1067, 1135, 1213]}, "dispersion_cm-1": {"(ζ, 0, 0)": {"ζ = 0": [0, 0, 0, 109, 120, 136, 163, 174, 194, 197, 208, 244, 261, 269, 280, 298, 307, 320, 343, 379, 383, 413, 416, 438, 439, 491, 497, 528, 528, 540, 587, 604, 608, 657, 863, 950, 1009, 1038, 1073, 1110, 1123, 1131], "ζ = 1/4*": [59, 64, 111, 126, 129, 154, 164, 172, 190, 210, 226, 239, 255, 270, 280, 289, 308, 324, 346, 376, 382, 386, 411, 425, 440, 475, 500, 524, 526, 539, 578, 593, 630, 678, 851, 961, 990, 1058, 1070, 1111, 1122, 1130], "ζ = 1/2": [83, 109, 131, 132, 154, 166, 166, 172, 187, 211, 212, 221, 246, 257, 308, 314, 318, 337, 344, 351, 370, 388, 402, 418, 429, 456, 500, 519, 524, 537, 583, 630, 633, 666, 845, 967, 987, 1058, 1079, 1107, 1121, 1127]}, "(0, ζ, 0)": {"ζ = 0": [0, 0, 0, 109, 129, 136, 171, 174, 195, 197, 204, 233, 260, 269, 279, 298, 307, 311, 337, 348, 379, 389, 413, 438, 441, 466, 497, 528, 538, 564, 587, 608, 608, 650, 818, 863, 951, 1038, 1073, 1110, 1131, 1220], "ζ = 1/4*": [54, 66, 96, 109, 140, 156, 161, 177, 193, 214, 217, 233, 253, 269, 276, 289, 300, 318, 333, 337, 383, 391, 416, 433, 446, 455, 499, 523, 537, 548, 588, 610, 628, 646, 818, 863, 948, 1039, 1074, 1102, 1130, 1230], "ζ = 1/2": [75, 98, 116, 128, 133, 160, 174, 196, 198, 212, 232, 238, 248, 255, 271, 291, 303, 311, 320, 340, 383, 396, 424, 424, 447, 451, 503, 517, 531, 538, 597, 618, 631, 641, 818, 863, 946, 1040, 1069, 1088, 1142, 1234]}, "(0, 0, ζ)": {"ζ = 0": [0, 0, 0, 109, 125, 136, 171, 174, 196, 197, 205, 238, 262, 267, 269, 298, 307, 308, 340, 362, 379, 413, 416, 438, 441, 460, 497, 528, 537, 564, 587, 608, 609, 650, 822, 863, 1014, 1038, 1110, 1119, 1127, 1131], "ζ = 1/4*": [42, 65, 79, 120, 129, 139, 155, 175, 189, 194, 209, 235, 256, 259, 278, 295, 304, 320, 335, 355, 390, 412, 418, 437, 443, 454, 502, 523, 534, 558, 593, 603, 610, 654, 823, 863, 1014, 1038, 1110, 1121, 1127, 1133], "ζ = 1/2": [81, 86, 111, 130, 133, 137, 157, 169, 180, 185, 207, 236, 248, 256, 287, 293, 314, 318, 331, 349, 402, 406, 424, 435, 445, 447, 511, 511, 531, 555, 593, 602, 609, 658, 824, 863, 1014, 1038, 1109, 1123, 1127, 1134]}}, "density_of_states": {"bin_width_cm-1": 100, "percent_of_modes": [4, 17, 17, 14, 12, 12, 6, 0, 4, 3, 6, 5, 1]}, "mean_frequency_cm-1": 468, "mean_frequency_by_element_cm-1": {"Fe": 243, "V": 360, "P": 616, "O": 511, "F": 316}, "debye_temperature_of_the_mean_frequency_K": 898, "widest_gap_cm-1": 139, "branch_groups": [{"branches": 34, "range_cm-1": [0, 679], "kinetic_energy_percent": {"O": 53, "F": 18, "P": 12}}, {"branches": 3, "range_cm-1": [818, 1022], "kinetic_energy_percent": {"O": 72, "P": 26}}, {"branches": 5, "range_cm-1": [1036, 1248], "kinetic_energy_percent": {"O": 73, "P": 26}}], "zero_point_energy_meV_per_atom": 87.1, "vibrational_free_energy_meV_per_atom": {"50 K": 87, "100 K": 86, "200 K": 79, "298 K": 65, "600 K": -8, "1000 K": -158}, "vibrational_entropy_J_per_K_mol_atoms": {"50 K": 0.9, "100 K": 3.6, "200 K": 10.2, "298 K": 16.1, "600 K": 29.8, "1000 K": 41.5}, "isochoric_heat_capacity_J_per_K_mol_atoms": {"50 K": 2.0, "100 K": 6.3, "200 K": 12.9, "298 K": 16.8, "600 K": 21.8, "1000 K": 23.7}, "isochoric_specific_heat_at_298_K_J_per_g_K": 0.702, "mean_on_site_force_constant_N_per_m": {"Fe": 255, "V": 511, "P": 928, "O": 348, "F": 135}, "rms_displacement_along_one_axis_at_298_K_Å": null, "rms_displacement_along_one_axis_at_0_K_Å": null, "rms_displacement_by_axis_at_298_K_Å": null}, "ground_state": {"method": "r²SCAN+U", "program": "dft", "energy_above_hull_meV_per_atom": 41, "magnetic_order": "antiferromagnetic"}, "notes_on_the_results": {"notes": ["No mode is imaginary at the wavevectors that were calculated. Between them the interpolation dips to 19i cm⁻¹ in a few modes, which is probably its own error. Calculated directly at q = (1/6, −1/6, 0), where it gave 18i, the lowest mode is 47 cm⁻¹.", "The zone's boundary is listed only where a wave doubles the cell. The softest mode there has 34% of its kinetic energy on O, 27% on V, 21% on Fe and 12% on F. V moves furthest.", "The displacements are unsettled and may be far off, and the sums at 50 to 200 K are less sure than the rest, since they rest on the longest waves, which the interpolation makes too soft.", "The forces are those of its calculated antiferromagnetic order at 0 K."]}, "run_times": {"this_property": ["r²SCAN+U single point, 232 runs (spin-polarised): from 40 s (28 atoms, 108 k-points) to 7.1 min (168 atoms, 18 k-points) on 16 vCPUs, summing to 6.7 h.", "PBEsol+U single point, 2 runs (28 atoms, spin-polarised): 12 s (36 k-points) and 25 s (120 k-points) on 16 vCPUs (AMD EPYC).", "PBEsol+U relaxation (28 atoms, 36 k-points, spin-polarised, 7 steps): 21 s on 16 vCPUs (AMD EPYC).", "PBEsol+U single point with band energies, 3 runs (28 atoms, 120 k-points, spin-polarised): from 24 s (bands at 15 k-points) to 39 s (bands at 141 k-points) on 16 vCPUs (AMD EPYC), summing to 93 s.", "PBEsol+U DFPT permittivity and Born charges with their ground state (28 atoms, 90 k-points, further k-points of its own for the field's response, spin-polarised): 2.9 min on 16 vCPUs (AMD EPYC).", "phonopy, phonon spectrum and thermal properties from given force constants (14 atoms): 8 s on 4 vCPUs (AMD EPYC).", "phonopy, phonon density of states from given force constants (14 atoms): 4 s on 4 vCPUs (AMD EPYC).", "phonopy, phonon dispersion from given force constants (14 atoms): 1 s on 4 vCPUs (AMD EPYC).", "Together these used 109 vCPU-hours."]}}